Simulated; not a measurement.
{"fragment": "Ta(N(CH3)2)2", "formula": "TaC4H12N2", "covered_by": "Al*, 24 in the cell, or 17.2 a nm²", "face": "Al₃Ta(110)", "about": "Part of a network of reactions for the thermal atomic layer deposition of Al3Ta on itself. The slab was cut from the crystal at rev-vdW-DF2's lattice (a = 3.846, c = 8.550 Å), and is 8.1 Å thick, with its lowest 57% of atoms held and Al outermost. In rev-vdW-DF2 it had the lowest surface energy of 23 endings of 9 low-index faces that aren't polar, each in its smallest cell, at chemical potentials midway between those of the film's equilibria with its two neighbouring solids. In rev-vdW-DF2's tests of this slab with Cl, CO and an adatom, a finer k-mesh than the energies' moved an energy of adsorption by up to 0.01 eV (0.7%), a wider cell (where the site was the same) by 0.01 eV (0.6%), and more held layers by 0.04 eV (2.3%), where the percentages are of those energies' mean size.", "method": "Plane-wave PAW DFT in our DFT code. rev-vdW-DF2 made the structures and vibrations, from starts that learned potentials proposed, and r²SCAN+rVV10, optB88-vdW and RPBE are single points on those structures. optB88-vdW is close kin to rev-vdW-DF2, so their agreement shows little. RPBE has no dispersion, so it binds large fragments too weakly, to the slab and to each other. A star marks what is adsorbed. Energies are electronic, with no zero-point energy unless they say so. PET-MAD ran with D3 dispersion. The slab is Al66Ta18, with its lowest 48 atoms held, in a cell of 1.40 nm² by 30 Å, with a dipole correction. Its k-mesh is 2×2 shifted for structures and 3×3 for energies, which are extrapolated from a Gaussian smearing of 0.2 eV. Each energy had a search for lower electronic states. rev-vdW-DF2's also tested for a magnet, and the other methods have spin only where it found one. In a bond or a structure the slab's atoms are marked (s) and the layer's (l), and z is from the slab's highest atom under the layer alone. Atoms count as bonded within 1.22 times the sum of their covalent radii plus 0.1 Å, and hollows of different stacking aren't told apart. Wavenumbers are with the slab held still, so by the reduced mass the stretch of a bond to one of its atoms is too low, by up to about half where that atom is much the lighter. The layer is held still too, so the stretch of a heavy atom's bond to one of its light atoms can be several times too low. The layer serves as the surface. Its atoms stay near their places in the lowest arrangement found in which all touch the slab, and none of the slab's moves by over about 1.8 Å. Each energy is taken against that layer alone. Whatever the equation names is added to the whole layer. Whether such a layer would form, or last at a process's temperature, isn't tested here.", "the_layer_alone_in_rev-vdW-DF2": {"copies_by_their_bonds": {"Al to 1 Al": 12, "Al to 5 Al": 6, "Al to 4 Al and 1 Ta": 6}, "contacts_of_bonding_length_between_copies": {"Al–Al": 72}}, "known_errors": ["Against 9 binding energies of H, O and small molecules on Ru, Rh and Ir, derived from measurements, the mean absolute error was 0.33 eV (29% of the mean size) in rev-vdW-DF2, 0.49 (43%) in r²SCAN+rVV10, 0.33 (29%) in optB88-vdW and 0.29 (25%) in RPBE. In rev-vdW-DF2, all of them were too strong. RPBE's error is mostly that of NH₃ and two alkanes, which it binds too weakly or not at all. In rev-vdW-DF2, 7 differences between them of over 0.2 eV (0.61 on average) were 25% off, and 100% had the right sign. So rev-vdW-DF2 missed our pass mark (0.2 eV and 25%, with differences under 50% off and 85% right in sign). Trends between faces are barely tested. No measured case had a halogen, a precursor or a large ligand, or was on Mo or a compound.", "In all 26 whole reactions that were checked against tabulated enthalpies (of metal halides, carbonyls and RuO₄), all four methods put the way from the gaseous precursor to the film too far uphill, by a mean 1.6 to 1.9 eV a molecule (47% to 57% of the mean size). Their spread doesn't show this error, and how it's shared among the steps is unknown.", "That check is of clean faces. Among spectators only two values were checked, water's binding among O on Ru and CO's barrier to burning among O on Rh (with 0.44 of a layer, against the measured 0.5), and the mean absolute error was 0.18 eV (20% of the mean size) in rev-vdW-DF2, 0.33 (37%) in r²SCAN+rVV10, 0.18 (21%) in optB88-vdW and 0.27 (30%) in RPBE. These are too few for a pass.", "A lower arrangement may exist. A fragment that is no step's reactant has seldom had such a start.", "Of 161 random states and tops on covered faces, a search twice as long from another seed found one lower by over 0.1 eV for 29 (18%), by 1.12 eV at most, and only a higher one for 25. It found one for 1 of the 2 that had none.", "In 14 random cases with no spin in the narrower cells, VASP's r²SCAN+rVV10 gave the saddles' heights over their two ends within 0.008 eV of this program's on average (1.0% of their mean size), and 0.04 eV at worst."], "search": "The learned potential PET-MAD relaxed 112 starts, and then 96 changes to the lowest. Another learned potential relaxed the lowest again, with more starts. DFT relaxed 5 of the proposed structures.", "reaction": "Ta(solid) + 4 CH4(g) + 2 NH3(g) → Ta(N(CH3)2)2* + 5 H2(g)", "its_energy_eV": {"covered": {"rev-vdW-DF2": 2.96, "r²SCAN+rVV10": 3.4, "optB88-vdW": 2.71, "RPBE": 4.82, "range": "2.11 eV, 61% of their mean size (0.69 eV without RPBE)", "signs": "agree"}, "clean": {"rev-vdW-DF2": 2.71, "r²SCAN+rVV10": 3.14, "optB88-vdW": 2.51, "RPBE": 4.69}}, "rise_from_the_clean_face_eV": {"rev-vdW-DF2": 0.25, "r²SCAN+rVV10": 0.26, "optB88-vdW": 0.2, "RPBE": 0.13, "range": "0.13 eV, 62% of their mean size (0.06 eV without RPBE)", "signs": "agree"}, "in_rev-vdW-DF2": {"bonded": "Ta to 6 Al; N to 1 Al", "bonded_on_the_clean_face": "Ta to 4 Al and 1 Ta; N to 1 Al (×2)", "bonds_to_the_slab_Å": {"Ta1–Al(l)": [2.73, 2.74, 2.74, 2.81, 2.9, 2.95], "N6–Al(l)": [2.0]}, "own_bonds_Å": {"Ta1–N6": 2.23, "C2–N6": 1.48, "N6–C7": 1.49, "Ta1–C11": 2.78, "Ta1–N15": 1.98, "C11–N15": 1.46, "N15–C16": 1.44}, "bader_charge_e": -0.62, "bader_charges_e": {"Ta1": 0.61, "C2": 0.29, "N6": -1.34, "C7": 0.29, "C11": 0.3, "N15": -1.12, "C16": 0.35}, "work_function_eV": {"the_layer_alone": 4.35, "with_it": 3.56}, "structure_Å": "Ta1 0.00 0.00 3.97; C2 -2.76 0.62 5.51; H3 -3.26 -0.06 4.81; H4 -2.45 0.05 6.40; H5 -3.49 1.39 5.84; N6 -1.59 1.26 4.87; C7 -1.05 2.25 5.84; H8 -1.82 2.99 6.11; H9 -0.19 2.79 5.40; H10 -0.70 1.75 6.76; C11 0.48 -1.22 6.43; H12 1.03 -2.17 6.49; H13 -0.53 -1.46 6.03; H14 0.35 -0.81 7.45; N15 1.16 -0.26 5.55; C16 2.52 0.01 5.96; H17 2.96 0.79 5.31; H18 2.56 0.36 7.01; H19 3.15 -0.90 5.88; Al(l) 2.18 0.02 2.05; Al(l) -0.53 0.20 1.29; Al(l) -1.89 2.08 3.07; Al(l) 0.96 -2.27 2.78; Al(l) 0.96 2.28 2.81; Al(l) -1.85 -1.79 2.83"}, "run_times": ["a search for a fragment's layers with the learned potential PET-MAD (114 atoms): 2,377 s on 16 vCPUs (AMD EPYC).", "anneals by molecular dynamics, and relaxations with a learned potential, and not DFT (108 atoms): 143 s on one shared H100.", "relaxations with a learned potential, and not DFT, 2 runs (108 to 127 atoms): 1 to 21 s each on one shared H100.", "rev-vdW-DF2 relaxation of a slab in our DFT code, 7 runs (108 to 127 atoms): 69 to 793 s each on 16 vCPUs (AMD EPYC, Intel Xeon).", "rev-vdW-DF2 single point on a slab in our DFT code, with a search for lower electronic states, 4 runs (108 to 127 atoms): 59 to 779 s each on 16 vCPUs (AMD EPYC, Intel Xeon).", "a search for a fragment's poses with the learned potential PET-MAD (127 atoms): 1,542 s on 16 vCPUs (Intel Xeon).", "r²SCAN+rVV10 single point on a slab in our DFT code, with a search for lower electronic states, 2 runs (108 to 127 atoms): 201 to 368 s each on 16 vCPUs (AMD EPYC, Intel Xeon).", "optB88-vdW single point on a slab in our DFT code, with a search for lower electronic states, 2 runs (108 to 127 atoms): 53 to 66 s each on 16 vCPUs (AMD EPYC).", "RPBE single point on a slab in our DFT code, with a search for lower electronic states, 2 runs (108 to 127 atoms): 61 to 83 s each on 16 vCPUs (Intel Xeon).", "rev-vdW-DF2 force constants of an adsorbate by finite differences in our DFT code, 4 runs (127 atoms): 1,068 to 1,422 s each on 16 vCPUs (Intel Xeon)."]}